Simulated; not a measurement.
{"material": "R-3m Bi₄Se₃(0001) on I4/mmm In(101)", "family": "joints between two conductors", "design": {"substrate": "In", "film": "Bi4Se3", "fit": 1}, "method": "One abrupt interface between two stoichiometric slabs in vacuum, at 0 K, with the film strained to the substrate. Indices are on the axes of each space group's standard setting. Each crystal was relaxed beforehand in r²SCAN+rVV10 in VASP. The learned potential PET-MAD ranked its faces and endings, and with D3 chose the arrangement, and but for magnetic metals and some other magnets set the film's thinning and inner displacements and each slab's far face, which DFT holds as they are. r²SCAN+rVV10 in our DFT code (PAW, 480 eV, dipole correction) relaxed up to 6 Å on each side of the interface, and the same atoms of each slab alone, for up to three pairs of endings. The values are those of the pair with the highest work of separation less the cost of its two cuts, which is the potential's less what the bare slabs gain in DFT.", "check_against_measurements": {"summary": "The works were compared with published values for 30 pairs. The 6 pairs of solid elements, whose values rest on estimated surface energies, were 0.27 J/m² off (root mean square), but the 24 of a metal on a carbide, nitride or boride, mostly measured as liquid drops and then raised by 28% (the median by which the solid metals' calculated surface energies exceed their liquids' measured surface tensions), were 1.3 J/m² too high on average, and their differences hardly beat predicting none (1.15 against 1.26 J/m²). The work functions of 41 faces, nearly all of elements, were 0.31 eV off, and 0.11 eV too low on average. Works between other compounds, and the distance, are unchecked. About a fifth of the library was added after this comparison: most of its magnets, ordered alloys and semimetals, every crystal of over 24 atoms, and those with Pr, Nd or a noble gas.", "properties": {"work of separation": {"bar": "missed, with an error in a change of 1.18 J/m², against a bar of 0.45 and 1.44 for predicting no change", "least_change_taken_as_resolved": "1.45 J/m²"}, "contact potential": {"bar": "missed, with an error in a change of 0.41 eV, against a bar of 0.30 and 0.82 for predicting no change", "least_change_taken_as_resolved": "0.45 eV"}}}, "warnings": ["Nothing tests how far the two crystals would react in time, or whether this interface could be grown. Other faces, endings or oxygen contents can give very different values."], "caution": "Some of these results are doubtful; see the notes after them.", "substrate": {"formula": "In", "space_group": "I4/mmm", "face": "(101)", "cells_in_the_ending": 1, "outer_planes_before_relaxing": "In, In at 2.7 Å", "bare_work_function_eV": 4.01}, "film": {"formula": "Bi4Se3", "space_group": "R-3m", "face": "(0001)", "cells_in_the_ending": 1, "outer_planes_before_relaxing": "Bi, Bi at 1.7 Å", "on_the_relaxed_bare_face": "each element's outermost atom lies at a depth of 0.0 Å for Bi and 4.1 Å for Se", "note": "The lattice lengths are the unstrained crystal's, and the bare levels the strained film's.", "bare_work_function_eV": 4.59}, "fit": "4 cells of Bi₄Se₃(0001) on 7 of In(101), with [11-20] along [15-1], in 66.7 Å² and 63 atoms; the film is strained by +3.0% and +2.3% in the plane and −4.4% along its normal", "values": {"work_of_separation_J_per_m2": 0.61, "shortest_distance_across_A": 3.13, "contact_potential_eV": 0.58}, "standard_errors": {"contact_potential_eV": 0.13}, "definitions": {"work_of_separation_J_per_m2": "The energy to part the interface into two relaxed slabs, with the film still strained.", "shortest_distance_across_A": "The shortest distance between an atom of the substrate and one of the film.", "contact_potential_eV": "The film's work function less the substrate's, on the bare faces that join.", "standard_errors": "Rough allowances for tied endings, a field in a slab, charge in r²SCAN's bands or a semimetal's gap on the k-mesh. They aren't statistical, and leave out the method's own error."}, "search": ["the learned potential PET-MAD, with D3's dispersion, relaxed 32 placings of 2 pairs of endings, and has a work of separation of 0.52 J/m² for this one", "Bi₄Se₃ ends, before relaxing and in one cell of its face, in Bi, Bi at 1.7 Å"], "other_endings": ["in the same DFT with Bi₄Se₃ ending in Se, Bi at 1.5 Å, which ranks 0.09 J/m² behind: contact potential +1.30 eV and work of separation 0.52 J/m², with a bare work function of 5.31 eV for Bi₄Se₃ and Se–In nearest across (its joined cell's furthest atom, of In, moved 0.27 Å)"], "bonding": "shortest distance across 3.13 Å (Bi–In, the film's atom first); contacts within 1.17 times their covalent radii and 0.7 Å of both atoms' shortest: Bi–In 4.5 per nm² at 3.13–3.35 Å", "structure": {"cell_A": [[-8.267, 2.882, 0.0], [-6.614, -5.764, 0.0], [0.0, 0.0, 38.4]], "symbols": "In In In In In In In In In In In In In In In In In In In In In In In In In In In In In In In In In In In Se Bi Se Bi Se Bi Bi Se Bi Se Bi Se Bi Bi Se Bi Se Bi Se Bi Bi Se Bi Se Bi Se Bi Bi", "substrate_atoms": 35, "positions_from_the_learned_potential_A": [[-9.92, -1.83, 7.11], [-8.27, -2.82, 9.82], [-8.27, -0.91, 12.45], [-9.94, -1.88, 15.13], [-11.61, -2.95, 17.79], [-8.27, 1.05, 7.11], [-6.61, 0.06, 9.82], [-6.61, 1.97, 12.45], [-8.25, 0.99, 15.13], [-9.9, 0.03, 17.83], [-6.61, -1.83, 7.11], [-4.96, -2.82, 9.82], [-4.96, -0.91, 12.45], [-6.62, -1.93, 15.12], [-8.32, -2.89, 17.81], [-4.96, 1.05, 7.11], [-3.31, 0.06, 9.82], [-9.92, -3.79, 12.45], [-4.99, 0.97, 15.06], [-6.61, -0.07, 17.81], [-3.31, -1.83, 7.11], [-9.92, 0.06, 9.82], [-1.65, -0.91, 12.45], [-3.29, -1.9, 15.07], [-4.9, -2.88, 17.79], [-8.27, -4.71, 7.11], [-6.61, -5.7, 9.82], [-6.61, -3.79, 12.45], [-8.28, -4.76, 15.07], [-3.32, -0.0, 17.74], [-13.23, -1.83, 7.11], [-11.57, -2.82, 9.82], [-11.57, -0.91, 12.45], [-13.23, -1.9, 15.1], [-6.65, -5.72, 17.8], [-7.47, 1.38, 31.29], [-11.6, -3.9, 29.89], [-9.11, -3.41, 28.05], [-10.77, -1.49, 26.29], [-11.59, -3.89, 24.82], [-9.07, -3.38, 22.47], [-7.45, 1.42, 20.74], [-3.33, -0.06, 31.29], [-7.47, -5.34, 29.89], [-13.25, -1.97, 28.05], [-6.63, -2.93, 26.29], [-7.45, -5.34, 24.82], [-13.22, -1.97, 22.45], [-3.3, -0.04, 20.88], [-10.77, -1.5, 31.29], [-8.29, -1.02, 29.89], [-5.81, -0.53, 28.05], [-7.46, 1.39, 26.29], [-8.28, -1.01, 24.83], [-5.82, -0.53, 22.47], [-10.75, -1.51, 20.75], [-6.64, -2.94, 31.29], [-4.16, -2.46, 29.89], [-9.94, 0.91, 28.05], [-3.33, -0.05, 26.29], [-4.15, -2.45, 24.82], [-9.9, 0.88, 22.47], [-6.58, -2.92, 20.74]], "relaxed_positions_A": [[-9.92, -1.83, 7.11], [-8.27, -2.82, 9.82], [-8.27, -0.91, 12.45], [-9.89, -1.84, 15.11], [-11.37, -2.86, 17.74], [-8.27, 1.05, 7.11], [-6.61, 0.06, 9.82], [-6.61, 1.97, 12.45], [-8.2, 1.03, 15.14], [-9.68, 0.1, 17.79], [-6.61, -1.83, 7.11], [-4.96, -2.82, 9.82], [-4.96, -0.91, 12.45], [-6.59, -1.91, 15.11], [-8.09, -2.78, 17.78], [-4.96, 1.05, 7.11], [-3.31, 0.06, 9.82], [-9.92, -3.79, 12.45], [-4.93, 0.99, 15.05], [-6.35, 0.05, 17.77], [-3.31, -1.83, 7.11], [-9.92, 0.06, 9.82], [-1.65, -0.91, 12.45], [-3.26, -1.86, 15.06], [-4.69, -2.78, 17.78], [-8.27, -4.71, 7.11], [-6.61, -5.7, 9.82], [-6.61, -3.79, 12.45], [-8.25, -4.74, 15.05], [-3.05, 0.09, 17.71], [-13.23, -1.83, 7.11], [-11.57, -2.82, 9.82], [-11.57, -0.91, 12.45], [-13.18, -1.87, 15.08], [-6.4, -5.63, 17.78], [-7.49, 1.37, 31.3], [-11.63, -3.91, 29.91], [-9.14, -3.42, 28.07], [-10.79, -1.5, 26.31], [-11.62, -3.9, 24.83], [-9.05, -3.37, 22.44], [-7.43, 1.42, 20.71], [-3.36, -0.07, 31.3], [-7.49, -5.35, 29.91], [-13.28, -1.98, 28.07], [-6.66, -2.94, 26.31], [-7.48, -5.35, 24.83], [-13.2, -1.97, 22.42], [-3.27, -0.03, 20.83], [-10.8, -1.51, 31.3], [-8.32, -1.03, 29.91], [-5.84, -0.54, 28.07], [-7.49, 1.38, 26.31], [-8.3, -1.02, 24.84], [-5.8, -0.51, 22.44], [-10.71, -1.49, 20.72], [-6.67, -2.95, 31.3], [-4.19, -2.47, 29.91], [-9.97, 0.9, 28.07], [-3.35, -0.06, 26.31], [-4.18, -2.46, 24.83], [-9.89, 0.9, 22.45], [-6.57, -2.91, 20.72]], "largest_force_eV_per_A": 0.03}, "notes_on_the_results": {"warnings": ["Bi₄Se₃ has few states at its Fermi level, which its faces, strain or doping can therefore move, and it's calculated without spin–orbit coupling. On this k-mesh its slab shows a gap of 0.25 eV, within which that level is unsure, and the standard errors allow half of it.", "The calculated cell of In differs in shape from its measured one by over 5%, so the fit and the strains may not be the real crystal's."]}, "run_times": ["structure search with the learned potential PET-MAD and D3 (63 atoms): 60 s on 16 vCPUs (Intel Xeon).", "r²SCAN+rVV10 relaxation of a slab in our DFT code, 5 runs (28 to 63 atoms): 14 to 129 s each on 16 vCPUs (AMD EPYC, Intel Xeon).", "r²SCAN+rVV10 single point of a slab in our DFT code, 2 runs (63 atoms): 185 to 192 s each on 60 vCPUs (Intel Xeon).", "r²SCAN+rVV10 single point of a slab in our DFT code, 3 runs (28 to 35 atoms): 68 to 97 s each on 16 vCPUs (AMD EPYC, Intel Xeon)."]}